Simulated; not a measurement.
{"property": "hyperfine couplings of a paramagnetic defect, as ESR and ENDOR would see them", "host": "monoclinic ZrO₂", "formula": "ZrO2", "defect": "Be on a site of Zr", "symbol": "Be_Zr", "charge": -1, "spin_S": "1/2", "method": "Every coupling is calculated by DFT, and not measured, in the plane-wave PAW program VASP 6.6.1 (a patched build), with the tensors as in Szász, Hornos, Marsman and Gali (Phys. Rev. B 88, 075202). Each is under its method's name: the screened hybrid HSE06; DD-PBE0, an unscreened hybrid with a share of 1/ε∞ = 0.206 of exact exchange (with ε∞ from r²SCAN in our DFT code); the meta-GGA r²SCAN; or the GGA PBEsol. With less exact exchange a trapped carrier tends to spread further. The cell has 144 sites, on r²SCAN's lattice from our DFT code, with the Γ point alone, a cutoff of 400 eV and the PAW files Be_sv, O and Zr_sv_GW. The starting structure and the spin came from an earlier search over sites, shapes and spins, in r²SCAN and HSE06 in our DFT code. HSE06 relaxed it at that spin, aiming at forces under 0.05 eV/Å. Each method was then made self-consistent at that one structure and spin, from HSE06's orbitals. The contact term includes VASP's perturbative term for the core's polarisation at O, which VASP finds with a GGA's potential in every method. It leaves out the frozen core's polarisation at Zr. The calculation is scalar-relativistic, with no spin–orbit coupling, and so has no g shift and no orbital term. It has no vibrations either. Nuclear spins, moments and abundances are from EasySpin's table, after Stone (IAEA INDC(NDS)-0658 and 0650).", "lab_check": "For nuclei other than transition-metal guests' own, the method passed its check against 73 measured couplings of 45 centres: HSE06's median error in a coupling's size was 7%, with 65 within 30%. DD-PBE0's was 7%, r²SCAN's 10% and PBEsol's 19%. HSE06's median error in 16 measured quadrupole couplings' sizes was 8%, and 58 of 71 centres had the point group of their source's model. Signs weren't checked, and many of the measured values were read from abstracts or from others' tables. Another 8 measured centres have no finished calculation.", "known_error": "In tests in HSE06 on a few centres, the largest coupling of the atom with the most spin changed by up to 7% in a cell twice as large (5 centres, in SiC, AlN, Si₃N₄ and HfO₂), by up to 3% with a higher cutoff and finer grids (9 centres), and by under 1% when relaxed further (10). In the first two of those tests, weaker couplings changed by up to 11% and 6%. All of those were at the Γ point. For five more centres in smaller cells of InGaZnO₄, In₂O₃ and ZnO, three of them at a mean-value point, the higher cutoff and finer grids changed none by over 4%. In narrower gaps the spin reaches further, and the errors are larger: for Se⁺ in Si, in PBEsol, 512 sites on a mesh changed the nearest Si's coupling by about 20%, and a weaker one by over a factor of two. Each PAW file was tested on a few small radicals or free ions, against all-electron X2C in PySCF in the same functional, with the coupling's operator by our own code. Each isotope below has VASP's error in a for the worst test with s-like spin, and for the worst with pure p or d spin, whose a comes from polarisation alone, where there was such a test. Those errors are percentages of the all-electron HSE06 value, and a positive one lies on the side away from zero. With p or d spin, much of r²SCAN's and PBEsol's difference from HSE06 in a is this error in the core's treatment, so b and the atoms' spins compare the functionals more fairly. The field gradients weren't tested in that way. Quadrupole couplings of B, Zn, Ga, Ge and In may be somewhat off. Searching 47 defects again, with three times the random moves, found a state that was over 0.1 eV lower at 5 of their 154 stable charges (3%), all in oxides.", "definitions": "Couplings are for H = S·A·I, with the state's whole spin S, and include the sign of the isotope's magnetic moment. The isotropic part a is the contact term. The axial part b is half of the dipolar principal value of largest size, so an axial tensor has a + 2b along its axis and a − b across it. At g = 2, 28.0 MHz splits a line by 1 mT. Vzz is the electric field gradient's principal value of largest size, and η is |Vxx − Vyy|/|Vzz|. In the methods other than HSE06, b and Vzz are from the principal values whose axes lie nearest to HSE06's. An atom's spin is the net spin, in electrons, of all the space that is nearer to it than to any other atom, so a vacancy's is shared among its neighbours. The parts by angular momentum are those within its PAW sphere, which misses much of a diffuse orbital and can take in some of a neighbour's. Places are in Å from the defect's middle. They and the axes are in the Cartesian frame of the primitive cell below. A small v is a vacancy.", "notes": ["In the search this charge was never the lowest, at any Fermi level in the gap, so it would be seen only out of equilibrium, as after light or irradiation.", "The quadrupole coupling of Be may be somewhat too large, through its PAW file.", "In r²SCAN the a of Be is a little rough. ", "A small a of Zr is rough, and wasn't used in finding the point group. The couplings were calculated with VASP's fine grid doubled. "], "structure_in_HSE06": {"in_words": "One Be lies between the sites, with 3 O at 1.53 to 1.57 Å and 1 Zr at 2.61 Å. A 7-fold site of Zr is empty, 1.12 Å from the Be.", "atoms_as_element_x_y_z_spin": ["Be 0.51 -0.19 0.13 0.00", "O 0.73 -1.32 -0.87 0.00", "O 1.29 1.15 0.13 0.01", "O 0.35 -0.57 1.65 0.00", "O -1.39 1.78 -1.66 0.66", "O -2.23 -1.03 0.99 0.00", "O -1.74 -0.99 -1.92 0.00", "O -1.76 1.89 1.17 0.01", "Zr 1.99 0.64 2.11 0.00", "O 3.11 -0.96 0.84 0.00", "O -3.42 2.11 -2.44 0.32"]}, "spin_on_all_atoms_by_element": {"HSE06": {"Be": 0.0, "O": 1.03, "Zr": -0.03}, "DD-PBE0": {"Be": 0.0, "O": 1.03, "Zr": -0.03}, "r²SCAN": {"Be": 0.0, "O": 1.03, "Zr": -0.03}, "PBEsol": {"Be": 0.0, "O": 1.02, "Zr": -0.02}}, "isotopes": {"⁹Be": {"I": "3/2", "γ/2π_MHz/T": -5.983, "Q_barn": 0.0529, "natural_abundance_percent": 100.0, "tests_on_radicals": {"with s-like spin": {"all_electron_a_in_HSE06_MHz": -180, "VASP's_error_percent": {"HSE06": 0, "r²SCAN": -8, "PBEsol": 1}}, "VASP's_error_in_b_in_HSE06_percent": -4}}, "¹⁷O": {"I": "5/2", "γ/2π_MHz/T": -5.774, "Q_barn": -0.0256, "natural_abundance_percent": 0.038, "tests_on_radicals": {"with s-like spin": {"all_electron_a_in_HSE06_MHz": -275, "VASP's_error_percent": {"HSE06": 3, "r²SCAN": 15, "PBEsol": 6}}, "with pure p spin": {"all_electron_a_in_HSE06_MHz": -58.8, "VASP's_error_percent": {"HSE06": 5, "r²SCAN": 69, "PBEsol": 19}}, "VASP's_error_in_b_in_HSE06_percent": 2}}, "⁹¹Zr": {"I": "5/2", "γ/2π_MHz/T": -3.975, "Q_barn": -0.176, "natural_abundance_percent": 11.22, "tests_on_radicals": {"with pure d spin": {"all_electron_a_in_HSE06_MHz": 241, "VASP's_error_percent": {"HSE06": 16, "r²SCAN": 58}}, "with s-like spin": {"all_electron_a_in_HSE06_MHz": -255, "VASP's_error_percent": {"HSE06": -12, "r²SCAN": -9, "PBEsol": -10}}, "VASP's_error_in_b_in_HSE06_percent": 0}}}, "about_the_shells": "No symmetry was imposed on the runs. The approximate point group has those of the crystal's operations that keep the nearby atoms within 0.07 Å (0.2 Å in a flexible network, if its bonds match), and the main spins and their couplings within 15%, in HSE06 or on a mesh if one was run. Spins and tensors are averaged over it, since the supercell and its k-point often have less symmetry than the defect. Where they split like nuclei by more than that, the group found is too low. A shell is the nuclei of one element that lie about as far from the defect's middle and whose principal values match within about 5% of the largest, by symmetry or by chance. Its values are their mean, and its place, neighbours and axis are those of one of them. Only the defect's own atoms, those with the most spin and the most strongly coupled are given, and none that lies nearly as close to the defect's image in the next cell. The values are for one frozen structure, whose spin can be gathered on fewer atoms than ESR finds. A real centre that hops or tunnels between like distortions shows their average, and one on another of the host's sites may differ.", "approximate_point_group": "C1", "shells": [{"nucleus": "⁹Be", "count": 1, "role": "the defect's own", "place_Å": "0.51 -0.19 0.13", "from_the_nearest_atom_with_the_most_spin_Å": 3.27, "neighbours": "3 O at 1.53 to 1.57 Å and 1 Zr at 2.61 Å", "spin_on_each_atom": {"HSE06": 0.0, "DD-PBE0": 0.0, "r²SCAN": 0.0, "PBEsol": 0.0}, "isotropic_a_MHz": {"HSE06": 0.12, "DD-PBE0": 0.11, "r²SCAN": 0.1, "PBEsol": 0.07}, "axial_b_MHz": {"HSE06": -0.25, "DD-PBE0": -0.25, "r²SCAN": -0.23, "PBEsol": -0.21}, "principal_values_in_HSE06_MHz": [0.39, -0.39, 0.34], "axis_of_b_in_HSE06": "-0.56 0.62 -0.55", "quadrupole_coupling_eQVzz/h_MHz": {"HSE06": 2.04, "DD-PBE0": 2.03, "r²SCAN": 1.95, "PBEsol": 1.95}, "η_in_HSE06": 0.25}, {"nucleus": "¹⁷O", "count": 1, "role": "the one with the most spin in HSE06", "place_Å": "-1.39 1.78 -1.66", "neighbours": "3 Zr at 2.12 to 2.27 Å and 1 O at 2.19 Å", "spin_on_each_atom": {"HSE06": 0.656, "DD-PBE0": 0.64, "r²SCAN": 0.609, "PBEsol": 0.533}, "spin_in_its_sphere_in_HSE06": {"s": 0.009, "p": 0.548}, "isotropic_a_MHz": {"HSE06": -38.3, "DD-PBE0": -33.9, "r²SCAN": -73.3, "PBEsol": -20.1}, "core's_part_of_a_in_HSE06_MHz": 88.6, "axial_b_MHz": {"HSE06": -103, "DD-PBE0": -100, "r²SCAN": -95.9, "PBEsol": -81.3}, "principal_values_in_HSE06_MHz": [-244, 64.5, 64.1], "axis_of_b_in_HSE06": "0.77 -0.38 0.51", "quadrupole_coupling_eQVzz/h_MHz": {"HSE06": -10.7, "DD-PBE0": -10.4, "r²SCAN": -9.7, "PBEsol": -7.9}, "η_in_HSE06": 0.1}, {"nucleus": "¹⁷O", "count": 1, "place_Å": "-3.42 2.11 -2.44", "from_the_nearest_atom_with_the_most_spin_Å": 2.19, "neighbours": "3 Zr at 2.10 to 2.20 Å and 1 O at 2.19 Å", "spin_on_each_atom": {"HSE06": 0.324, "DD-PBE0": 0.33, "r²SCAN": 0.327, "PBEsol": 0.329}, "spin_in_its_sphere_in_HSE06": {"s": 0.009, "p": 0.279}, "isotropic_a_MHz": {"HSE06": -55.6, "DD-PBE0": -52.1, "r²SCAN": -68.0, "PBEsol": -38.2}, "core's_part_of_a_in_HSE06_MHz": 45.1, "axial_b_MHz": {"HSE06": -52.4, "DD-PBE0": -53.1, "r²SCAN": -52.5, "PBEsol": -50.5}, "principal_values_in_HSE06_MHz": [-160, -3.67, -2.84], "axis_of_b_in_HSE06": "0.95 0.15 0.25", "quadrupole_coupling_eQVzz/h_MHz": {"HSE06": -5.65, "DD-PBE0": -5.73, "r²SCAN": -5.52, "PBEsol": -5.34}, "η_in_HSE06": 0.4}, {"nucleus": "⁹¹Zr", "count": 1, "place_Å": "-5.23 3.26 -2.75", "from_the_nearest_atom_with_the_most_spin_Å": 4.25, "neighbours": "7 O at 2.03 to 2.29 Å", "spin_on_each_atom": {"HSE06": 0.009, "DD-PBE0": 0.009, "r²SCAN": 0.008, "PBEsol": 0.009}, "spin_in_its_sphere_in_HSE06": {"s": 0.003, "p": 0.003, "d": 0.002}, "isotropic_a_MHz": {"HSE06": -25.4, "DD-PBE0": -25.6, "r²SCAN": -23.4, "PBEsol": -21.8}, "axial_b_MHz": {"HSE06": -5.47, "DD-PBE0": -5.67, "r²SCAN": -5.97, "PBEsol": -6.63}, "principal_values_in_HSE06_MHz": [-36.3, -20.0, -19.8], "axis_of_b_in_HSE06": "0.80 -0.58 0.16", "quadrupole_coupling_eQVzz/h_MHz": {"HSE06": 24.9, "DD-PBE0": 25.1, "r²SCAN": 24.7, "PBEsol": 24.7}, "η_in_HSE06": 0.39}, {"nucleus": "⁹¹Zr", "count": 1, "place_Å": "-2.78 2.81 -0.44", "from_the_nearest_atom_with_the_most_spin_Å": 2.12, "neighbours": "7 O at 2.03 to 2.38 Å", "spin_on_each_atom": {"HSE06": -0.017, "DD-PBE0": -0.016, "r²SCAN": -0.015, "PBEsol": -0.011}, "spin_in_its_sphere_in_HSE06": {"s": -0.004, "d": -0.013}, "isotropic_a_MHz": {"HSE06": 21.0, "DD-PBE0": 19.8, "r²SCAN": 17.1, "PBEsol": 14.6}, "axial_b_MHz": {"HSE06": -1.05, "DD-PBE0": -1.12, "r²SCAN": -1.32, "PBEsol": -2.01}, "principal_values_in_HSE06_MHz": [22.6, 21.5, 18.9], "axis_of_b_in_HSE06": "0.91 -0.39 0.14", "quadrupole_coupling_eQVzz/h_MHz": {"HSE06": -35.2, "DD-PBE0": -34.8, "r²SCAN": -34.4, "PBEsol": -32.9}, "η_in_HSE06": 0.52}, {"nucleus": "⁹¹Zr", "count": 1, "place_Å": "-2.30 0.52 -3.22", "from_the_nearest_atom_with_the_most_spin_Å": 2.2, "neighbours": "7 O at 2.05 to 2.21 Å", "spin_on_each_atom": {"HSE06": -0.016, "DD-PBE0": -0.015, "r²SCAN": -0.015, "PBEsol": -0.011}, "spin_in_its_sphere_in_HSE06": {"s": -0.003, "p": -0.001, "d": -0.012}, "isotropic_a_MHz": {"HSE06": 13.7, "DD-PBE0": 13.3, "r²SCAN": 12.2, "PBEsol": 11.3}, "axial_b_MHz": {"HSE06": -0.83, "DD-PBE0": -0.83, "r²SCAN": -0.82, "PBEsol": -0.87}, "principal_values_in_HSE06_MHz": [15.0, 14.0, 12.0], "axis_of_b_in_HSE06": "0.61 0.04 0.79", "quadrupole_coupling_eQVzz/h_MHz": {"HSE06": -29.8, "DD-PBE0": -29.9, "r²SCAN": -29.5, "PBEsol": -30.0}, "η_in_HSE06": 0.85}, {"nucleus": "¹⁷O", "count": 1, "place_Å": "-1.76 1.89 1.17", "from_the_nearest_atom_with_the_most_spin_Å": 2.86, "neighbours": "3 Zr at 2.06 to 2.12 Å", "spin_on_each_atom": {"HSE06": 0.01, "DD-PBE0": 0.011, "r²SCAN": 0.016, "PBEsol": 0.022}, "spin_in_its_sphere_in_HSE06": {"s": 0.001, "p": 0.01}, "isotropic_a_MHz": {"HSE06": -3.85, "DD-PBE0": -3.82, "r²SCAN": -4.75, "PBEsol": -3.91}, "core's_part_of_a_in_HSE06_MHz": 1.55, "axial_b_MHz": {"HSE06": -2.25, "DD-PBE0": -2.37, "r²SCAN": -3.07, "PBEsol": -3.79}, "principal_values_in_HSE06_MHz": [-8.34, -1.71, -1.5], "axis_of_b_in_HSE06": "-0.09 -0.08 0.99", "quadrupole_coupling_eQVzz/h_MHz": {"HSE06": -0.82, "DD-PBE0": -0.83, "r²SCAN": -0.87, "PBEsol": -0.79}, "η_in_HSE06": 0.89}, {"nucleus": "⁹¹Zr", "count": 1, "place_Å": "-0.09 3.26 -2.79", "from_the_nearest_atom_with_the_most_spin_Å": 2.27, "neighbours": "7 O at 2.04 to 2.27 Å", "spin_on_each_atom": {"HSE06": -0.006, "DD-PBE0": -0.005, "r²SCAN": -0.006, "PBEsol": -0.005}, "spin_in_its_sphere_in_HSE06": {"s": -0.001, "p": -0.001, "d": -0.004}, "isotropic_a_MHz": {"HSE06": 6.28, "DD-PBE0": 6.19, "r²SCAN": 6.14, "PBEsol": 5.35}, "axial_b_MHz": {"HSE06": 0.52, "DD-PBE0": 0.48, "r²SCAN": 0.52, "PBEsol": 0.36}, "principal_values_in_HSE06_MHz": [7.32, 5.82, 5.69], "axis_of_b_in_HSE06": "0.47 0.72 -0.51", "quadrupole_coupling_eQVzz/h_MHz": {"HSE06": -25.4, "DD-PBE0": -25.2, "r²SCAN": -24.7, "PBEsol": -24.2}, "η_in_HSE06": 0.2}], "agreement_between_methods": {"about": "Each is against HSE06. The overlap is 1 − Σ|s − s′|/Σ(|s| + |s′|) over all atoms, and is 1 where their spins are the same. The counts and the mean are over the shells above that have a principal value of 5 MHz or more in HSE06, and the mean is of the changes' sizes, in the principal value whose axis lies nearest to that of HSE06's largest. DD-PBE0 has nearly HSE06's share of exact exchange in this host, so their agreement is little test.", "DD-PBE0": {"overlap_of_the_atoms'_spins": 0.99, "shells_with_the_same_sign_of_a": "7 of 7", "same_strongest_shell": true, "mean_change_in_the_largest_principal_value_percent": 3}, "r²SCAN": {"overlap_of_the_atoms'_spins": 0.96, "shells_with_the_same_sign_of_a": "7 of 7", "same_strongest_shell": true, "mean_change_in_the_largest_principal_value_percent": 11}, "PBEsol": {"overlap_of_the_atoms'_spins": 0.88, "shells_with_the_same_sign_of_a": "7 of 7", "same_strongest_shell": true, "mean_change_in_the_largest_principal_value_percent": 20}}, "host_crystal": {"space_group": "P2_1/c", "primitive_cell_Å": ["5.1534 0.0000 -0.0098", "0.0000 5.2249 0.0000", "-0.8617 0.0000 5.2606"], "supercell_matrix": [[-1, -2, -1], [1, -2, 1], [-2, 1, 1]], "nearest_image_Å": 12.5}, "run_times": ["a rough start in PBEsol or PBEsol+U, an HSE06 relaxation, and the couplings in HSE06 and then in the three other methods, in VASP (144 atoms): 21,084 s on 16 vCPUs (AMD EPYC)."]}